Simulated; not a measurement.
{"formula": "TbDyI6", "space_group": "C2", "property": "relaxed structure and formation energy", "method": {"name": "r²SCAN+rVV10", "program": "our DFT code", "known_error": "On layered crystals in our tests, it missed measured formation enthalpies by 0.08 eV per atom and volumes by 1.9% on average. Its competing phases and elements may have used any of our builds. Put on one zero, their energies agreed within 0.13 meV per atom in nine of ten, but about one magnetic run in fifty ended in another state."}, "notes": ["The values with spin–orbit coupling rest on a further run, with no atom moved. All the others leave it out. In our tests on six compounds, our DFT code and VASP differed by 0.01 eV per atom on average in the coupling's effect on the formation energy.", "The hull is built from a list of measured and predicted phases of these elements, in the same method. Most of those were relaxed by a learned potential and then loosely by DFT, which in a few left the potential's cell as it was.", "A label such as I1 counts that element's sites, in the structure's order.", "Through its 6 I, Tb shares edges with 3 Dy. Through its 6 I, Dy shares edges with 3 Tb.", "Our list of phases has no other structure of this formula, so none was compared.", "Tb and Dy are calculated as trivalent, with their 4f electrons held in the core, so those moments and levels are left out. Their PAW files are pslibrary's, regenerated with an added f projector that was set by agreement with VASP.", "Holding 4f in the core leaves false steps in formation energy from one lanthanide to the next. The energy above the hull mostly cancels these steps. A frozen 4f shell overstates the lanthanides' contraction. In our r²SCAN tests against measured cells, insulators' volumes were typically 2% too large with Pr or Nd and 1 to 2% too small with Dy to Tm, against 0.5% too large with Y, La or Lu.", "The gap in r²SCAN+rVV10 is usually too narrow, but the 4f levels that are left out, above all Pr's and Tb's, can really lie inside a wide gap, and make the real one narrower still.", "With spin–orbit coupling a gap in r²SCAN+rVV10 is usually too narrow, so it needn't be nearer the real one than the gap without.", "Its values with spin–orbit coupling are our DFT code's without it, plus the changes that VASP finds in r²SCAN, since our DFT code can't add it with our PAW files that hold 4f electrons in the core."], "values": {"formation_energy_eV_per_atom": -1.617, "energy_above_hull_meV_per_atom": 3, "band_gap_eV": 2.96, "gap_is_direct": true, "least_direct_gap_eV": 2.96, "density_g_per_cm3": 5.29, "volume_Å3_per_atom": 42.52, "magnetic_order_without_4f_moments": "none", "formation_energy_with_spin_orbit_eV_per_atom": -1.593, "band_gap_with_spin_orbit_eV": 2.63, "least_direct_gap_with_spin_orbit_eV": 2.82, "dimensions_of_bonding": 2, "is_polar": true, "nearest_neighbours_Å": {"Dy–I": 3.02, "Tb–I": 3.03}, "neighbours": {"Tb": "6 I at 3.03 Å [TbI₆ octahedron]", "Dy": "6 I at 3.02 Å [DyI₆ octahedron]", "I1": "1 Dy at 3.02 Å and 1 Tb at 3.03 Å", "I2": "1 Dy at 3.02 Å and 1 Tb at 3.03 Å", "I3": "1 Dy at 3.02 Å and 1 Tb at 3.03 Å"}, "lowest_mixture_of_other_formulas": [{"formula": "DyI3", "space_group": "R-3", "share_of_atoms": 0.5, "formation_energy_eV_per_atom": -1.617, "structure_is_by_analogy": true}, {"formula": "TbI3", "space_group": "R-3", "share_of_atoms": 0.5, "formation_energy_eV_per_atom": -1.622, "structure_is_by_analogy": true}], "energy_above_that_mixture_meV_per_atom": 3}, "structure": {"cell": {"a": 7.498, "b": 12.973, "c": 7.425, "beta": 109.62}, "sites": [["Tb", "2a", 0, 0, 0], ["Dy", "2a", 0, 0.3331, 0], ["I", "4c", 0.2399, 0.1672, 0.2533], ["I", "4c", 0.2456, 0.3369, 0.7507], ["I", "4c", 0.2474, 0.9955, 0.7505]], "relaxed_in": "r²SCAN+rVV10", "before_relaxation": {"source": "a calculated one from the Open Quantum Materials Database", "space_group": "C2", "cell": {"a": 7.647, "b": 13.285, "c": 7.628, "beta": 109.15}, "sites": [["Tb", "2a", 0, 0, 0], ["Dy", "2a", 0, 0.3321, 0], ["I", "4c", 0.2261, 0.1662, 0.2474], ["I", "4c", 0.2467, 0.3411, 0.7579], ["I", "4c", 0.2471, 0.9908, 0.7579]]}}, "notes_on_the_results": {"notes": ["DFT reaches this structure both by itself and after a learned potential has taken the relaxation's first steps. No distortion of lower symmetry was looked for, except any that an order of spins or orbitals brings, so the crystal may be unstable against one.", "The strongest bonds, judged by their lengths, form layers, and the shortest contact between those is I–I at 4.27 Å.", "The formation energy is relative to hcp Tb (taken without spin, though weak 5d moments would lower that metal by about 20 meV per atom in r²SCAN with 4f frozen), hcp Dy (taken without spin, though weak 5d moments would lower that metal by about 20 meV per atom in r²SCAN with 4f frozen) and solid I₂.", "No moments survive from a start with parallel spins.", "The band gap is direct, at the zone-boundary point k = (0, 1, 0). Here k is in the reciprocal axes of the conventional cell.", "In VASP's r²SCAN, the gap with spin–orbit coupling is 2.68 eV, against 3.00 eV without it. Its band edges weren't searched for again with spin–orbit coupling, so its gap with that may be too wide."]}, "run_times": {"relaxation_and_ground_state": ["The learned potential PET-OMat, first guess at the structure, which DFT may not use (8 atoms): 9 s on 4 vCPUs (AMD EPYC).", "Our DFT code, r²SCAN+rVV10 single point, 2 runs (8 atoms, 3×3×3 k-mesh, spin-polarised): 42 to 47 s each on 4 vCPUs (Intel Xeon).", "Our DFT code, r²SCAN+rVV10 relaxation, 2 runs (8 atoms): 16 s (5×5×5 k-mesh, 2 steps) and 18 s (3×3×3 k-mesh, 8 steps) on 16 vCPUs (Intel Xeon).", "Our DFT code, r²SCAN+rVV10 relaxation, 3 runs (8 atoms, 3×3×3 k-mesh): from 22 s (2 steps) to 38 s (4 steps) on 4 vCPUs (Intel Xeon), summing to 89 s.", "Our DFT code, r²SCAN+rVV10 single point with band energies (8 atoms, 3×3×3 k-mesh, bands at 77 k-points): 11 s on 16 vCPUs (Intel Xeon).", "Our DFT code, r²SCAN+rVV10 single point with band energies (8 atoms, 3×3×3 k-mesh, bands at 10 k-points): 44 s on 4 vCPUs (Intel Xeon)."]}}